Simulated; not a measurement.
{"formula": "CeRuPO", "space_group": "P4/nmm", "property": "orbital make-up of the electronic states", "method": {"name": "r²SCAN, with Löwdin's projections of the states", "program": "our DFT code", "known_error": "In our tests on 61 crystals, our DFT code and VASP agreed within 0.05 eV on a centre and 1 point on a share nine times in ten, but another choice of orbitals often changes a share by 10 to 60% of itself, and typically moves a centre by 0.1 eV, or by 0.3 for an early metal's d and 0.7 for a metal's p."}, "notes": ["Our DFT code projects the states on free atoms' orbitals, made orthogonal by Löwdin's method, and our own script averages over energy, so counts and shares are approximate.", "A shell's centre is the mean energy of the middle 80% of its filled states, over all its element's atoms, and its marks are the means around their 10% and 90% points. Its count includes its share of the bonds, so a formally empty shell has one too.", "What a shell has below the lowest energy that is counted, as in the 2s bands of N, O and F, is left out, so its count can be short.", "Energies are from the Fermi level, and states are counted down to −12 eV. A shell may have gaps between its marks, so its centre is a mean and needn't be a level. Weight in a distant band can pull a mark far out, and the centre too.", "Densities of states are of both spins, and are converged to about 5%, except beside narrow peaks and in dips. Those at the Fermi level are averaged over about 0.1 eV, so beside a steep edge they take in its tail.", "The rest of the states lies in shells that aren't named, such as most elements' outer s, or in no orbital, as between the atoms. Most metals' empty p shells aren't projected on, so their neighbours' counts and shares take in part of that weight.", "The d shell of Ce is wide enough to take in part of the neighbours' states, so its weight in the filled states and at the Fermi level can be too high.", "These states are calculated without spin–orbit coupling, which would split Ce 4f.", "The remaining notes are on the crystal's structure and ground state.", "r²SCAN leaves the 4f electron of trivalent Ce at the Fermi level, which can make an insulator a metal. A partly filled 4f shell has several states in r²SCAN, and a calculation can end in one that is up to 0.1 eV per atom above the lowest.", "r²SCAN can give a metal moments that are too large, or that the real one lacks, and can choose the wrong order."], "values": {"filled_shells": {"Ce 5d": {"electrons_per_atom": 1.6, "centre_eV": -4.5, "lower_mark_eV": -6.8, "upper_mark_eV": -1.0}, "Ce 4f": {"electrons_per_atom": 1.1, "centre_eV": -1.11, "lower_mark_eV": -4.6, "upper_mark_eV": 0.0}, "Ru 4d": {"electrons_per_atom": 7.5, "centre_eV": -2.96, "lower_mark_eV": -6.1, "upper_mark_eV": -0.9}, "P 3p": {"electrons_per_atom": 3.4, "centre_eV": -4.39, "lower_mark_eV": -6.1, "upper_mark_eV": -1.6}, "O 2p": {"electrons_per_atom": 4.6, "centre_eV": -4.74, "lower_mark_eV": -5.6, "upper_mark_eV": -3.7}}, "states_at_the_fermi_level_per_eV_per_atom": 0.64, "mean_states_per_eV_per_atom_in_ranges_from_the_fermi_level": {"−1.5 to 0 eV": 0.6, "−0.3 to 0 eV": 0.57, "0 to 0.3 eV": 0.7, "0 to 1.5 eV": 2.15}, "shares_at_the_fermi_level_percent": {"Ce 4f": 75, "Ru 4d": 13, "Ce 5d": 5, "P 3p": 4, "O 2p": 1, "the rest": 2}, "states_at_the_fermi_level_per_eV_per_atom_of_its_element": {"Ce 5d": 0.12, "Ce 4f": 1.9, "Ru 4d": 0.34, "P 3p": 0.094, "O 2p": 0.032}}, "structure": {"origin_choice": 2, "cell": {"a": 4.004, "c": 8.097}, "sites": [["Ce", "2c", 0.25, 0.25, 0.3502], ["Ru", "2a", 0.75, 0.25, 0], ["P", "2c", 0.25, 0.25, 0.8565], ["O", "2b", 0.75, 0.25, 0.5]], "relaxed_in": "r²SCAN", "starting_structure": "a calculated one from the Materials Project"}, "ground_state": {"method": "r²SCAN", "program": "our DFT code", "energy_above_hull_meV_per_atom": 0, "magnetic_order": "ferromagnetic"}, "notes_on_the_results": {"notes": ["Within 1.5 eV of the Fermi level the density of states, per eV and atom and averaged over about 0.1 eV, is highest (4.75) at +1.05 eV. It stays above half of that from +0.83 to +1.33 eV. Within 1.5 eV of the Fermi level it is lowest (0.40) at −0.70 eV."]}, "run_times": {"this_property": ["Our DFT code, r²SCAN single point with density of states (8 atoms, 405 k-points, 2,048-point k-mesh for the density of states, spin-polarised): 28 s on 16 vCPUs (AMD EPYC)."]}}